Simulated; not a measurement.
{"formula": "K3(B12H12)I", "space_group": "R-3m", "property": "refractive index and optical absorption", "method": {"name": "r²SCAN by independent particles, moved to HSE06's gap, without excitons, local fields, phonons or spin–orbit coupling", "program": "dft", "known_error": "In our tests on 54 crystals with direct gaps over 1.2 eV, it missed the refractive index measured below the gap by 3% on average, while Abbe numbers were about a quarter too high, and absorption near the edge was often only half the measured."}, "notes": ["If p, d or f levels of I form a band edge, spin–orbit coupling mixes them, which can brighten a weak or forbidden transition, though not one that parity forbids, and can shrink the spread between polarisations.", "The onsets rest on HSE06's gap, which is too narrow in such halides, and leave out excitons, which lower a real edge and so take back part of that error. In our tests on five, that gap lay from 1.5 eV under the measured edge of absorption to 0.3 above it.", "The remaining notes are on the crystal's structure and ground state.", "The gap in r²SCAN is typically 20 to 30% too narrow, by our tests.", "With spin–orbit coupling a gap in r²SCAN is usually too narrow, so it needn't be nearer the real one than the gap without."], "caution": "Some of these results are doubtful; see the notes after them.", "values": {"refractive_index_at_long_wavelengths": 1.78, "electronic_permittivity": 3.18, "refractive_index_at_589_nm": 1.81, "refractive_index_at_589_nm_by_polarisation": {"across c": 1.82, "along c": 1.81}, "birefringence_at_long_wavelengths": 0.009, "birefringence_at_589_nm": 0.01, "abbe_number": 38, "onset_of_direct_absorption_at_1_per_μm_eV": 6.1, "onset_above_band_gap_eV": 0.21, "onset_of_direct_absorption_at_10_per_μm_eV": 6.79, "direct_absorption_at_589_nm_per_μm": 0, "efficiency_of_an_ideal_solar_cell_0.5_μm_thick_by_direct_absorption_percent": 0.0}, "structure": {"cell": {"a": 10.193, "c": 11.193}, "sites": [["K", "9d", 0.5, 0, 0.5], ["B", "18h", 0.0579, 0.9421, 0.3801], ["B", "18h", 0.0939, 0.9061, 0.5285], ["H", "18h", 0.0989, 0.9011, 0.2951], ["H", "18h", 0.1605, 0.8395, 0.55], ["I", "3a", 0, 0, 0]], "relaxed_in": "r²SCAN", "starting_structure": "a measured one from the Crystallography Open Database"}, "ground_state": {"method": "r²SCAN", "program": "dft", "energy_above_hull_meV_per_atom": 6, "magnetic_order": "none"}, "notes_on_the_results": {"notes": ["Every transition is moved up by 0.58 eV, which makes the least direct gap 5.92 eV, as in HSE06. The band gap in HSE06 is 5.89 eV, and without phonons nothing is absorbed between the two.", "The transition across r²SCAN's least direct gap, at Γ, is weak: its Kane energy 2|p|²/m is 0.74 eV, as a mean over polarisations (0.00 across c and 2.2 along c). The first transition at that point whose mean Kane energy is 1 eV or more lies 0.17 eV higher.", "Some polarisation reaches 1 per μm at 6.01 eV, and at 6.10 eV all of them do, a spread of 0.09 eV. By axis, it is first reached at 6.10 eV across c and 6.01 eV along c.", "Up to 13 eV, the mean ε₂, smoothed, has peaks of 9.4 at 8.3 eV and 5.5 at 10.3 eV.", "Spin–orbit coupling, which is left out, narrows the least direct gap by 0.23 eV, and may move the onsets by as much."]}, "run_times": {"this_property": ["HSE06 single point with band energies (28 atoms, 3×3×3 k-mesh, bands at 4 k-points): 38 s on 16 vCPUs (AMD EPYC).", "r²SCAN single point with independent-particle optics, 2 runs (28 atoms, 54 k-points): 15 s (1 k-point for the optics, 50 empty bands) and 4.9 min (76 empty bands) on 4 vCPUs (AMD EPYC).", "Together these used 31 vCPU-minutes."]}}